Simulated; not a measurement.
{"formula": "MgZnRhO4", "space_group": "Imma", "property": "Bader charges", "method": {"name": "r²SCAN, with Bader's analysis of the density", "program": "our DFT code", "known_error": "In our tests on over 100 crystals, our DFT code's and VASP's mean charges of an element differed by 0.01 e in the median, and by about 0.3 e at most, in perchlorates, where our DFT code's match a calculation with all the electrons."}, "notes": ["Sites are numbered by element in the order of the structure's list, and are given only where an element's atoms differ by 0.05 e or more.", "A Bader charge is not an oxidation state: in a salt it's usually smaller, and in an alloy it also counts how the atoms share the space.", "Our own script averages the atoms' charges, and gives any maximum of the density on a bond between two like atoms of a non-metal or metalloid to those atoms.", "Electrons between the atoms, as in an electride, count as an atom's unless the density has a maximum there.", "The remaining notes are on the crystal's structure and ground state.", "Without a U, r²SCAN can turn an insulating oxide or halide with moments into a metal.", "r²SCAN can give a metal moments that are too large, or that the real one lacks, and can choose the wrong order."], "caution": "The crystal's structure or ground state is in some doubt; see the notes after the results.", "structure": {"cell": {"a": 5.886, "b": 6.082, "c": 8.403}, "sites": [["Mg", "4c", 0.25, 0.25, 0.25], ["Zn", "4e", 0, 0.25, 0.6413], ["Rh", "4a", 0, 0, 0], ["O", "8h", 0, 0.0172, 0.2339], ["O", "8i", 0.2278, 0.25, 0.0025]], "relaxed_in": "r²SCAN", "starting_structure": "a calculated one from the Alexandria database"}, "values": {"mean_charges_e": {"Mg": 1.75, "Zn": 1.34, "Rh": 1.6, "O": -1.17}, "charges_of_unlike_sites_e": {"O1": -1.25, "O2": -1.1}, "mean_basin_volumes_Å3": {"Mg": 4.4, "Zn": 10.8, "Rh": 10.9, "O": 12.3}}, "ground_state": {"method": "r²SCAN", "program": "our DFT code", "energy_above_hull_meV_per_atom": 15, "magnetic_order": "antiferromagnetic", "kind_of_order_is_decided_in_this_method": false}, "notes_on_the_results": {"notes": ["The remaining notes are on the crystal's structure and ground state.", "The magnetic order is undecided, since the lowest states are too close to rank with confidence.", "The ground state leaves out spin–orbit coupling, which is strong on Rh, and can change or remove the moments, and with them the order and any gap."]}, "run_times": {"this_property": ["Our DFT code, r²SCAN single point with Bader charges (14 atoms, 576 k-points, spin-polarised): 44 s on 16 vCPUs (AMD EPYC)."]}}